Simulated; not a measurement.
{"formula": "RbCuCl3", "space_group": "C2/c", "property": "electronic permittivity and Born charges", "method": {"name": "HSE06 perturbation theory, with the ions held, on the structure from r²SCAN+rVV10, in its magnetic order and averaged over that order's domains", "program": "dft", "known_error": "In our tests of HSE06 on 15 magnetic insulators, beside four in which it gave no value or didn't finish, the electronic permittivity was typically 6% from the measured one, and no crystal's mean error was much over 10%, except in two compounds of Eu, whose values were 20 and 51% too high."}, "notes": ["The indices and the reflectance, at normal incidence, hold well below the gap and above the vibrations, and the polarisability is by Clausius and Mossotti's relation. A single permittivity is a mean over directions, and the single index and the reflectance follow from the mean electronic permittivity. The principal indices are listed lowest first, and the birefringence is their spread.", "Tensors have x along a and y in the plane of a and b, and a Born tensor is that of the atom at its site's listed position, with a row for each direction of the field. An element's sites are numbered in the structure's order.", "The structure's stability wasn't tested in HSE06.", "The remaining notes are on the crystal's structure and ground state.", "A real form can lie above another if it is made at high pressure or temperature. DFT can also misrank two forms, as r²SCAN puts rutile above anatase, and hcp Co above bcc.", "Without a U, the gap in r²SCAN+rVV10 of a compound with moments on an open d shell can be several times too narrow.", "r²SCAN+rVV10 can choose the wrong magnetic order, or give one to a crystal that really has none."], "caution": "Some of these results are doubtful; see the notes after them.", "structure": {"cell": {"a": 11.945, "b": 6.84, "c": 12.099, "beta": 90.53}, "sites": [["Rb", "8f", 0.1669, 0.4795, 0.3733], ["Cu", "4a", 0, 0, 0], ["Cu", "4e", 0, 0.9571, 0.25], ["Cl", "8f", 0.0745, 0.2025, 0.1377], ["Cl", "8f", 0.0847, 0.2764, 0.6434], ["Cl", "8f", 0.1645, 0.0181, 0.9052]], "relaxed_in": "r²SCAN+rVV10", "starting_structure": "a calculated one from the Materials Project"}, "values": {"electronic_permittivity": 3.11, "refractive_index": 1.76, "principal_refractive_indices": [1.715, 1.731, 1.843], "birefringence": 0.128, "reflectance_below_the_gap": 0.076, "electronic_polarisability_Å3_per_formula_unit": 12.2, "electronic_permittivity_tensor": [[3.04, 0, -0.19], [0, 3.0, 0], [-0.19, 0, 3.29]], "born_charges_e": [{"site": "Rb", "mean": 1.33, "tensor": [[1.38, -0.01, 0.08], [-0.01, 1.38, -0.02], [0.05, -0.01, 1.23]]}, {"site": "Cu1", "mean": 1.72, "tensor": [[1.63, 0.1, -0.15], [0.06, 1.17, -0.02], [0.11, 0.1, 2.35]]}, {"site": "Cu2", "mean": 1.72, "tensor": [[1.26, 0, -0.21], [0, 1.61, 0], [-0.08, 0, 2.29]]}, {"site": "Cl1", "mean": -0.96, "tensor": [[-0.64, -0.25, -0.09], [-0.26, -0.98, 0.06], [-0.15, 0.07, -1.26]]}, {"site": "Cl2", "mean": -1.05, "tensor": [[-0.87, -0.3, 0.08], [-0.28, -1.11, 0.1], [-0.01, 0.12, -1.16]]}, {"site": "Cl3", "mean": -1.04, "tensor": [[-1.32, 0, 0.11], [0.02, -0.68, 0.12], [0.09, 0.1, -1.14]]}]}, "ground_state": {"method": "r²SCAN+rVV10", "program": "dft", "energy_above_hull_meV_per_atom": 15, "magnetic_order": "antiferromagnetic"}, "notes_on_the_results": {"notes": ["Where the gap without exact exchange is narrow or closed, as it is here, HSE06's electronic permittivity can be far off.", "The remaining notes are on the crystal's structure and ground state.", "The crystal lies 15 meV per atom above another structure of this formula, one from the Materials Project in space group I4/mcm."]}, "run_times": {"this_property": ["HSE06 single point (40 atoms, 8 k-points, spin-polarised): 1.8 min on 16 vCPUs (AMD EPYC).", "HSE06 DFPT permittivity and Born charges with their ground state (40 atoms, 8 k-points, further k-points of its own for the field's response, spin-polarised): 54 min on 32 vCPUs (Intel Xeon).", "Together these used 29 vCPU-hours."]}}